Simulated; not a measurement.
{"formula": "V2O5", "space_group": "Cc", "property": "Bader charges", "method": {"name": "r²SCAN, with Bader's analysis of the density", "program": "our DFT code", "known_error": "In our tests on over 100 crystals, our DFT code's and VASP's mean charges of an element differed by 0.01 e in the median, and by about 0.3 e at most, in perchlorates, where our DFT code's match a calculation with all the electrons."}, "notes": ["Sites are numbered by element in the order of the structure's list, and are given only where an element's atoms differ by 0.05 e or more.", "A Bader charge is not an oxidation state: in a salt it's usually smaller, and in an alloy it also counts how the atoms share the space.", "Our own script averages the atoms' charges, and gives any maximum of the density on a bond between two like atoms of a non-metal or metalloid to those atoms.", "The remaining notes are on the crystal's structure and ground state.", "The gap in r²SCAN is typically 20 to 30% too narrow, by our tests."], "caution": "The crystal's structure or ground state is in some doubt; see the notes after the results.", "structure": {"cell": {"a": 7.603, "b": 7.31, "c": 7.568, "beta": 116.41}, "sites": [["V", "4a", 0, 0.1266, 0], ["V", "4a", 0.2024, 0.2708, 0.7061], ["O", "4a", 0.1191, 0.2632, 0.9038], ["O", "4a", 0.1623, -0.0197, 0.1732], ["O", "4a", 0.3306, 0.5039, 0.3222], ["O", "4a", 0.3906, 0.245, 0.6119], ["O", "4a", 0.5167, 0.1575, 0.0203]], "relaxed_in": "r²SCAN", "starting_structure": "a calculated one from the Open Quantum Materials Database"}, "values": {"mean_charges_e": {"V": 2.33, "O": -0.93}, "charges_of_unlike_sites_e": {"O1": -0.99, "O2": -0.99, "O3": -0.99, "O4": -0.98, "O5": -0.71}, "mean_basin_volumes_Å3": {"V": 7.2, "O": 16.0}}, "ground_state": {"method": "r²SCAN", "program": "our DFT code", "energy_above_hull_meV_per_atom": 15, "magnetic_order": "none"}, "notes_on_the_results": {"notes": ["The remaining notes are on the crystal's structure and ground state.", "The crystal lies 15 meV per atom above another structure of this formula, one from our own calculations in space group P4/n."]}, "run_times": {"this_property": ["Our DFT code, r²SCAN single point with Bader charges (14 atoms, 243 k-points): 13 s on 16 vCPUs (AMD EPYC)."]}}